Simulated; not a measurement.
{"material": "amorphous Si₆₃Ca₃₇ oxynitride with 52% N", "nominal_atomic_percent": {"Ca": 16.13, "N": 29.33, "O": 27.07, "Si": 27.47}, "how_its_cells_were_made": "The learned potential PET-MAD-S 1.6 cooled 6 melts of about 102 atoms (starting temperature 3600 to 4300 K) at 79 to 95 K/ps, with its pressure corrected to DFT's, to 45% of their starting temperature, and then to 300 K in a few ps. VASP, in r²SCAN+rVV10 without spin, then relaxed each glass's atoms and volume at 0 K. Springs kept the hot anions from pairing. So fast a quench leaves more disorder than a real glass has, and the composition may really crystallise or unmix.", "cell": "Number 5 of 6. One cell's values scatter about the glass's.", "atoms_in_the_cell": {"Ca": 17, "N": 30, "O": 28, "Si": 28}, "structure": {"method": "A learned potential's quench, last relaxed in r²SCAN+rVV10 by our DFT code.", "cubic_cell_side_angstrom": 10.968, "positions_angstrom": {"Ca": [[5.07, 10.44, 8.3], [6.22, 6.89, 3.25], [9.64, 8.14, 6.1], [5.15, 0.52, 2.18], [2.2, 4.3, 9.15], [6.01, 6.24, 10.79], [6.87, 1.42, 6.12], [2.86, 8.81, 2.54], [9.88, 2.32, 7.65], [9.91, 0.64, 4.76], [6.56, 7.52, 7.21], [3.54, 4.14, 1.96], [9.08, 4.45, 10.73], [10.96, 8.96, 0.2], [2.24, 6.31, 6.47], [2.57, 0.76, 5.02], [6.96, 4.17, 8.14]], "N": [[1.93, 0.02, 7.18], [8.56, 3.34, 2.0], [4.5, 7.0, 5.51], [6.41, 9.78, 0.52], [9.81, 2.16, 10.94], [4.79, 4.58, 4.14], [6.59, 5.42, 6.24], [5.26, 2.2, 8.16], [3.57, 8.7, 7.47], [6.39, 9.52, 3.14], [7.91, 0.54, 1.39], [4.66, 2.03, 5.56], [3.28, 0.83, 9.48], [1.13, 0.37, 0.38], [8.58, 8.79, 8.34], [0.75, 1.96, 9.05], [2.85, 9.26, 4.87], [2.11, 9.22, 9.5], [3.69, 10.05, 0.75], [7.82, 4.9, 3.81], [0.88, 7.19, 4.46], [0.69, 4.61, 7.1], [2.57, 2.67, 7.31], [9.6, 7.04, 10.69], [10.46, 3.86, 3.97], [5.74, 1.58, 10.91], [4.9, 8.26, 9.76], [8.95, 8.81, 1.8], [4.15, 3.55, 10.49], [5.83, 4.13, 1.67]], "O": [[1.09, 7.65, 1.74], [5.52, 9.59, 5.86], [4.8, 7.64, 1.45], [7.45, 0.15, 9.38], [10.96, 9.73, 4.92], [10.15, 6.74, 8.11], [2.8, 6.47, 8.9], [7.53, 6.43, 8.99], [1.07, 8.41, 6.81], [9.97, 6.08, 2.37], [6.48, 2.43, 3.67], [10.34, 1.09, 2.43], [4.18, 4.56, 6.84], [2.01, 3.59, 4.77], [1.81, 0.08, 2.99], [9.3, 4.31, 8.46], [7.82, 10.8, 4.99], [0.34, 2.01, 5.95], [1.42, 2.65, 2.26], [8.13, 3.23, 6.16], [8.89, 0.4, 7.33], [7.56, 8.11, 5.2], [6.93, 4.04, 10.29], [1.5, 5.18, 2.67], [7.55, 6.41, 1.4], [10.09, 10.7, 9.67], [9.24, 5.62, 6.06], [3.96, 2.18, 3.01]], "Si": [[4.93, 8.9, 0.39], [9.33, 4.55, 3.05], [10.91, 1.12, 10.24], [8.8, 10.42, 8.63], [8.91, 7.24, 1.26], [1.23, 8.74, 5.09], [4.09, 8.59, 5.8], [9.14, 1.77, 1.45], [5.02, 5.39, 5.6], [1.01, 1.03, 2.01], [0.65, 6.62, 2.9], [6.9, 9.52, 4.73], [4.23, 2.86, 6.95], [5.77, 3.35, 0.21], [7.93, 4.74, 5.52], [8.92, 7.31, 9.15], [1.29, 3.28, 6.25], [3.4, 7.96, 9.07], [1.02, 3.77, 3.45], [4.5, 2.04, 9.7], [10.13, 5.26, 7.43], [6.95, 0.34, 10.93], [7.02, 3.71, 2.77], [4.88, 2.89, 4.14], [2.04, 1.3, 8.23], [2.59, 10.61, 10.58], [7.56, 9.76, 1.88], [2.0, 9.46, 7.73]]}}, "density": {"method": "The volume that VASP's r²SCAN+rVV10 gave after the learned potential's quench.", "known_error": "It was 4% from the measured density (root mean square) in 45 oxide glasses and dense films.", "g_per_cm3": 2.94}, "thermal_conductivity": {"method": "Calculated by the harmonic theory of Allen and Feldman, in r²SCAN+rVV10 without spin, by our plane-wave PAW DFT code. That relaxed the cell's atoms again at its volume, to 0.003 eV/Å, and found its force constants by perturbation theory, at 500 eV and Γ. They were interpolated to 4×4×4 wavevectors, with the long-ranged forces of the Born charges. A mode's diffusivity sums its couplings to the others by the heat flux, and we gave that sum's delta function a Gaussian's standard deviation of 1.4 meV, which is four spacings of the lower half of the modes. The modes have Bose–Einstein statistics, and the structure is frozen at every temperature. Anharmonicity, the long free paths of sound waves, any electrons' heat and a film's interfaces are left out.", "known_error": "It usually reads low, and it failed its check on films. For about 55 bulk oxide glasses at room temperature, it gave a median 0.8 of the measured value, and 0.65 to 1.1 for eight in ten. About a quarter of those were measured as diffusivities, which we multiplied by our own heat capacities. For 19 oxide and nitride films the median was 0.8 too, but that range was 0.5 to 1.6, and it predicted the changes between one laboratory's films no better than assuming none. In–Zn and In–Ga–Zn oxides read 0.45 to 0.75, and no oxide of Hf or Zr could be checked. Other temperatures are nearly unchecked, and the cold values can be much lower still, as Si₃N₄'s was at 100 K.", "at_300_k_w_per_m_k": 0.949, "along_x_y_and_z_at_300_k_w_per_m_k": [0.939, 0.92, 0.988], "by_temperature_w_per_m_k": {"100 K": 0.443, "150 K": 0.64, "200 K": 0.778, "250 K": 0.877, "300 K": 0.949, "400 K": 1.04, "500 K": 1.1, "600 K": 1.14}}, "dielectric_response": {"method": "Perturbation theory in r²SCAN+rVV10 by our DFT code, on a shifted 2×2×2 mesh, with the ions' part from the harmonic modes at Γ. One soft mode can dominate that part in a cell.", "known_error": "These weren't themselves checked against measurements. In 356 oxide cells both constants were a median 2% above those of a method in VASP, whose static constant erred by about 25% against measured oxides. That one was 1.6 to 1.8 times too high for five of nine films with much La or Zr, and only 0.4 to 0.6 of the four highest measured constants, those of Nb₂O₅, SrTa₂O₆, LaLuO₃ and a bismuth borate.", "electronic_dielectric_constant": 3.42, "static_dielectric_constant": 11.2, "mean_born_charges_e": {"Ca": 2.41, "N": -2.33, "O": -2.01, "Si": 3.05}}, "run_times": ["r²SCAN+rVV10 relaxation, perturbation theory with a field and Allen–Feldman sums in our DFT code (103 atoms): 451 s on 16 vCPUs (AMD EPYC)."]}